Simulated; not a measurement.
{"formula": "AgPd2Se3", "space_group": "P-3m1", "property": "electric field gradients and quadrupole couplings", "method": {"name": "r²SCAN", "program": "dft", "known_error": "In our tests on 74 crystals, 83 quadrupole couplings of various elements lay typically 10% from the measured ones, and within 25% four times in five, though small ones can be far off."}, "notes": ["The gradients are for atoms at rest. Vzz is the tensor's principal value of largest size. A site's number counts its element's sites in the structure's order.", "The remaining notes are on the crystal's structure and ground state.", "r²SCAN puts Cu's and Ag's filled d levels too high, so such a compound's gap is typically 0.6 to 1.1 eV too narrow, and can close."], "caution": "Some of these results are doubtful; see the notes after them.", "structure": {"cell": {"a": 7.376, "c": 5.226}, "sites": [["Ag", "2d", "1/3", "2/3", 0.359], ["Pd", "1a", 0, 0, 0], ["Pd", "3e", 0.5, 0, 0], ["Se", "6i", 0.1737, 0.8263, 0.7555]], "relaxed_in": "r²SCAN", "starting_structure": "a calculated one from the Open Quantum Materials Database"}, "values": {"sites": {"Ag": {"Vzz_1e21_V_per_m2": -2.32, "asymmetry": 0.0, "Vzz_axis": "along c"}, "Pd1": {"Vzz_1e21_V_per_m2": null}, "Pd2": {"Vzz_1e21_V_per_m2": null}, "Se": {"Vzz_1e21_V_per_m2": 10.1, "asymmetry": 0.81}}}, "ground_state": {"method": "r²SCAN", "program": "dft", "energy_above_hull_meV_per_atom": 2, "magnetic_order": "none"}, "notes_on_the_results": {"notes": ["In 10²¹ V/m², Vzz comes out as +2.86 (asymmetry 0.00) at Pd1 and +3.59 (asymmetry 0.04) at Pd2. That isn't given as a value, since it's what is left of large parts that cancel, on which our codes have disagreed.", "By Löwdin's projections, Ag's d orbitals hold 9.90 electrons, and dxy + dx²−y² − (dxz + dyz)/2 − dz² is +0.02, with z along the axis of Vzz. These counts move charge from anions to cations, so they compare only between sites with like neighbours, and to about 0.03 electron. A positive imbalance makes Vzz more positive, but uneven p orbitals, which aren't counted, often outweigh it.", "At Se, a coarser mesh of k-points may change the gradient by up to a quarter, or by 0.04 × 10²¹ V/m² where it is small.", "Where the asymmetry is near 1, Vzz's sign and axis say little."]}, "run_times": {"this_property": ["r²SCAN single point with electric field gradients (12 atoms, 900 k-points): 28 s on 16 vCPUs (Intel Xeon).", "r²SCAN single point with electric field gradients (12 atoms, 480 k-points): 35 s on 4 vCPUs (Intel Xeon).", "r²SCAN single point (12 atoms, 480 k-points): 54 s on 4 vCPUs (Intel Xeon).", "Together these used 13 vCPU-minutes."]}}